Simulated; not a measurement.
{"formula": "Pd3PtGe", "space_group": "C2/m", "property": "orbital make-up of the electronic states", "method": {"name": "r²SCAN, with Löwdin's projections of the states", "program": "our DFT code", "known_error": "In our tests on 61 crystals, our DFT code and VASP agreed within 0.05 eV on a centre and 1 point on a share nine times in ten, but another choice of orbitals often changes a share by 10 to 60% of itself, and typically moves a centre by 0.1 eV, or by 0.3 for an early metal's d and 0.7 for a metal's p."}, "notes": ["Our DFT code projects the states on free atoms' orbitals, made orthogonal by Löwdin's method, and our own script averages over energy, so counts and shares are approximate.", "A shell's centre is the mean energy of the middle 80% of its filled states, over all its element's atoms, and its marks are the means around their 10% and 90% points. Its count includes its share of the bonds, so a formally empty shell has one too.", "Energies are from the Fermi level, and states are counted down to −12 eV, or −17 for Ge 4s and Ge 4p. A shell may have gaps between its marks, so its centre is a mean and needn't be a level. Weight in a distant band can pull a mark far out, and the centre too.", "Densities of states are of both spins, and are converged to about 5%, except beside narrow peaks and in dips. Those at the Fermi level are averaged over about 0.1 eV, so beside a steep edge they take in its tail.", "The rest of the states lies in shells that aren't named, such as most elements' outer s, or in no orbital, as between the atoms. Most metals' empty p shells aren't projected on, so their neighbours' counts and shares take in part of that weight.", "These states are calculated without spin–orbit coupling, which would split Pt 5d."], "structure": {"cell": {"a": 11.644, "b": 2.876, "c": 9.085, "beta": 94.45}, "sites": [["Pd", "4i", 0.1174, 0, 0.4691], ["Pd", "4i", 0.2618, 0, 0.7358], ["Pd", "4i", 0.3467, 0, 0.0426], ["Pt", "4i", 0.0404, 0, 0.1637], ["Ge", "4i", 0.4172, 0, 0.3135]], "relaxed_in": "r²SCAN", "starting_structure": "a calculated one from the Alexandria database"}, "values": {"filled_shells": {"Pd 4d": {"electrons_per_atom": 9.3, "centre_eV": -2.76, "lower_mark_eV": -4.9, "upper_mark_eV": -0.9}, "Pt 5d": {"electrons_per_atom": 9.0, "centre_eV": -3.32, "lower_mark_eV": -5.6, "upper_mark_eV": -0.9}, "Ge 4s": {"electrons_per_atom": 1.4, "centre_eV": -9.7, "lower_mark_eV": -11.7, "upper_mark_eV": -2.9}, "Ge 4p": {"electrons_per_atom": 2.6, "centre_eV": -4.87, "lower_mark_eV": -7.6, "upper_mark_eV": -1.4}}, "states_at_the_fermi_level_per_eV_per_atom": 0.46, "mean_states_per_eV_per_atom_in_ranges_from_the_fermi_level": {"−1.5 to 0 eV": 1.15, "−0.3 to 0 eV": 0.59, "0 to 0.3 eV": 0.42, "0 to 1.5 eV": 0.37}, "shares_at_the_fermi_level_percent": {"Pd 4d": 52, "Pt 5d": 19, "Ge 4p": 11, "Ge 4s": 5, "the rest": 13}, "states_at_the_fermi_level_per_eV_per_atom_of_its_element": {"Pd 4d": 0.4, "Pt 5d": 0.44, "Ge 4s": 0.11, "Ge 4p": 0.25}}, "ground_state": {"method": "r²SCAN", "program": "our DFT code", "energy_above_hull_meV_per_atom": 81, "magnetic_order": "none"}, "notes_on_the_results": {"notes": ["Within 1.5 eV of the Fermi level the density of states, per eV and atom and averaged over about 0.1 eV, is highest (1.59) at −1.45 eV. Within 1.5 eV of the Fermi level it is lowest (0.27) at the upper end of that range."]}, "run_times": {"this_property": ["Our DFT code, r²SCAN single point with density of states (10 atoms, 676 k-points, 4,232-point k-mesh for the density of states): 1.8 min on 16 vCPUs (Intel Xeon)."]}}